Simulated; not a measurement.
{"formula": "Ca5Te4Se", "space_group": "Immm", "property": "spin–orbit splittings at the band edges", "method": {"name": "r²SCAN with spin–orbit coupling", "program": "dft", "known_error": "In our tests on 11 semiconductors with no atom heavier than tellurium, r²SCAN's split-off energies were typically 5% under the measured ones (in Carrier and Wei, arXiv:cond-mat/0403409), while its gaps are usually too narrow, and its spin splittings have had only one test against measurement (Sakano et al., arXiv:1205.3005)."}, "notes": ["The bands, and so the gap, were made self-consistent with spin–orbit coupling, with no atom moved.", "The crystal has an inversion, which with time reversal keeps every level twofold, so no band's spins are split.", "Coordinates of k are in the reciprocal axes of the conventional cell.", "The remaining notes are on the crystal's structure and ground state.", "The gap in r²SCAN+rVV10 is typically 20 to 30% too narrow, by our tests.", "With spin–orbit coupling a gap in r²SCAN+rVV10 is usually too narrow, so it needn't be nearer the real one than the gap without."], "structure": {"cell": {"a": 4.417, "b": 6.276, "c": 22.169}, "sites": [["Ca", "2a", 0, 0, 0], ["Ca", "4i", 0, 0, 0.2018], ["Ca", "4i", 0, 0, 0.4077], ["Te", "4j", 0.5, 0, 0.0995], ["Te", "4j", 0.5, 0, 0.3034], ["Se", "2d", 0.5, 0, 0.5]], "relaxed_in": "r²SCAN+rVV10", "starting_structure": "a calculated one from the Alexandria database"}, "values": {"r²SCAN_gap_without_the_coupling_eV": 1.91, "r²SCAN_gap_with_the_coupling_eV": 1.68, "valence_top_at": "Γ", "conduction_bottom_at": "zone-boundary point k = (0.5, 0, 0.5)", "valence_spin_splitting_meV": 0, "valence_spin_splitting_coefficient_α_eV_Å": 0, "conduction_spin_splitting_meV": 0, "conduction_spin_splitting_coefficient_α_eV_Å": 0}, "ground_state": {"method": "r²SCAN+rVV10", "program": "dft", "energy_above_hull_meV_per_atom": 17, "magnetic_order": "none"}, "notes_on_the_results": {"notes": ["Without the coupling, the valence edge at Γ has three levels within 129 meV. With it, the second pair of levels there lies 88 meV lower than the first, and the third 855 meV lower. The closest fit to one threefold level has a split-off energy of 805 meV. That doesn't count as a value, since without the coupling another level lies 786 meV lower, and the coupling here may be strong enough to mingle the two.", "Without the coupling, the conduction edge isn't a threefold level that lies clear of the other bands, so it gets no split-off energy."]}, "run_times": {"this_property": ["r²SCAN single point, 2 runs (10 atoms): 10 s (25 k-points) and 24 s (120 k-points) on 4 vCPUs (AMD EPYC).", "r²SCAN single point with band energies, 2 runs (10 atoms, 25 k-points): 14 s (bands at 13 k-points) and 24 s (bands at 52 k-points) on 4 vCPUs (AMD EPYC).", "r²SCAN+SOC single point with band energies (10 atoms, 25 k-points, with a search for the band edges over many further k-points): 14 s on 16 vCPUs (AMD EPYC).", "Together these used 8.5 vCPU-minutes."]}}